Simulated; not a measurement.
{"formula": "CaRhZn", "space_group": "Pnma", "property": "orbital make-up of the electronic states", "method": {"name": "r²SCAN, with Löwdin's projections of the states", "program": "our DFT code", "known_error": "In our tests on 61 crystals, our DFT code and VASP agreed within 0.05 eV on a centre and 1 point on a share nine times in ten, but another choice of orbitals often changes a share by 10 to 60% of itself, and typically moves a centre by 0.1 eV, or by 0.3 for an early metal's d and 0.7 for a metal's p."}, "notes": ["Our DFT code projects the states on free atoms' orbitals, made orthogonal by Löwdin's method, and our own script averages over energy, so counts and shares are approximate.", "A shell's centre is the mean energy of the middle 80% of its filled states, over all its element's atoms, and its marks are the means around their 10% and 90% points. Its count includes its share of the bonds, so a formally empty shell has one too.", "In our tests against measurement (in arXiv:1505.05245 and arXiv:2007.11150), r²SCAN put the d states of Zn and Cd 1.6 to 3.2 eV too high.", "Energies are from the Fermi level, and states are counted down to −12 eV, or −17 for Zn 3d. A shell may have gaps between its marks, so its centre is a mean and needn't be a level. Weight in a distant band can pull a mark far out, and the centre too.", "Densities of states are of both spins, and are converged to about 5%, except beside narrow peaks and in dips. Those at the Fermi level are averaged over about 0.1 eV, so beside a steep edge they take in its tail.", "The empty d shell of Ca is projected on for the shares, and not for the counts.", "The d shell of Ca is wide enough to take in part of the neighbours' states, so its weight at the Fermi level can be too high."], "caution": "Some of these results are doubtful; see the notes after them.", "values": {"filled_shells": {"Rh 4d": {"electrons_per_atom": 9.0, "centre_eV": -1.72, "lower_mark_eV": -3.1, "upper_mark_eV": -0.9}, "Zn 3d": {"electrons_per_atom": 10.0, "centre_eV": -6.97, "lower_mark_eV": -7.1, "upper_mark_eV": -6.8}}, "states_at_the_fermi_level_per_eV_per_atom": 0.41, "mean_states_per_eV_per_atom_in_ranges_from_the_fermi_level": {"−1.5 to 0 eV": 1.06, "−0.3 to 0 eV": 0.4, "0 to 0.3 eV": 0.39, "0 to 1.5 eV": 0.43}, "shares_at_the_fermi_level_percent": {"Rh 4d": 33, "Ca 3d": 23, "Zn 3d": 1, "the rest": 43}, "states_at_the_fermi_level_per_eV_per_atom_of_its_element": {"Ca 3d": 0.28, "Rh 4d": 0.4, "Zn 3d": 0.013}}, "structure": {"cell": {"a": 7.139, "b": 4.37, "c": 7.326}, "sites": [["Ca", "4c", 0.0079, 0.25, 0.1922], ["Rh", "4c", 0.3158, 0.25, 0.9114], ["Zn", "4c", 0.1784, 0.25, 0.5889]], "relaxed_in": "r²SCAN", "starting_structure": "a calculated one from the Open Quantum Materials Database"}, "ground_state": {"method": "r²SCAN", "program": "our DFT code", "energy_above_hull_meV_per_atom": 34, "magnetic_order": "none"}, "notes_on_the_results": {"notes": ["Within 1.5 eV of the Fermi level the density of states, per eV and atom and averaged over about 0.1 eV, is highest (2.21) at −1.25 eV. It stays above half of that from −2.33 to −0.78 eV, which reaches beyond those 1.5 eV. Within 1.5 eV of the Fermi level it is lowest (0.29) at +0.65 eV.", "The rest of the states lies in shells that aren't named, such as most elements' outer s, or in no orbital, as between the atoms. At the Fermi level it is so large that the named shells are a poor description. Most metals' empty p shells aren't projected on, so their neighbours' counts and shares take in part of that weight.", "The remaining notes are on the crystal's structure and ground state.", "The crystal lies 34 meV per atom above another structure of this formula, one from Alexandria in space group Imma."]}, "run_times": {"this_property": ["Our DFT code, r²SCAN single point with density of states, 2 runs (12 atoms, 200 k-points, 1,215-point k-mesh for the density of states): 16 to 59 s each on 16 vCPUs.", "Of these, the runs added for the analysis of the shells (methods run: r²SCAN) used 4.3 vCPU-minutes.", "Of these, the runs added for the analysis of the Fermi level (methods run: r²SCAN) used 16 vCPU-minutes.", "A calculation may also rest on runs that weren't added for it."]}}